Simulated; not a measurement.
{"title": "SiF₄(g) → SiF₃* + F*, at an adatom and the nearest rest atom (bare Ge and bare Ge) on Ge(111)-2×2 with adatoms", "sort": "dissociative adsorption", "process": "epitaxy on Ge from the vapour, or its doping, pretreatment or contamination", "equation": "SiF₄(g) → SiF₃* + F*", "surface": "Ge(111)-2×2 with adatoms: one adatom over a second-layer atom (the T4 site) and one rest atom in each 2×2 unit, as a model of the clean face's larger reconstruction. It is clean. The site is an adatom and the nearest rest atom (Ge and Ge), which are bare. In the equation, * marks a group on the surface.", "molecules": ["silicon tetrafluoride"], "series": [{"series": "dissociative adsorption, as the reaction changes (crystal: Ge; face: (111)-2×2 with adatoms; cover of the other sites: none; at an adatom and the nearest rest atom (bare Ge and bare Ge))", "what_changes": "the reaction", "here": "SiF₄(g) → SiF₃* + F*"}, {"series": "dissociative adsorption, as the crystal changes (reaction: SiF₄(g) → SiF₃* + F*; face: (111)-2×2 with adatoms; cover of the other sites: none; site: an adatom and the nearest rest atom)", "what_changes": "the crystal", "here": "Ge, at an adatom and the nearest rest atom (bare Ge and bare Ge)"}], "method": {"slab": "The slab has 8 atomic layers, and was built at the bulk's r²SCAN+rVV10 lattice constants. Its lowest two layers are held, as is the underside's ending of H. The top's reconstruction and cover were chosen, and weren't tested against others. For this record DFT relaxed all but the 36 held atoms of the slab's 111 (Ge₉₉H₁₂), in a periodic cell of 13.86 by 13.86 Å at 60° (1.66 nm²) that is 30 Å high.", "dft": "Plane-wave PAW DFT in our DFT code, with a cutoff of 570 eV (around which the plane waves fade out), a 2×2 mesh of k-points shifted from Γ by 0.5 and 0.5 of a step, Gaussian smearing of 0.02 eV and a dipole correction. Each gas is one molecule in a box, at the same cutoff. Structures were converged on r²SCAN+rVV10's own forces, to 0.03 eV/Å unless a doubt says otherwise, by our optimiser, in which a learned potential only chooses the next point. Each energy is then a single point with a search for lower electronic states, magnetic ones included. The values in HSE06-D3(BJ), rev-vdW-DF2 and RPBE are such single points on r²SCAN+rVV10's structures, and not those methods' own minima or saddles. RPBE has no dispersion term, so can put a state that dispersion binds, as it does a large adsorbed molecule, far too high.", "search": "Paths were searched with the potential PET-MAD (PET-MAD-S 1.6, learned from r²SCAN without spin), with D3(BJ) added. From 4 choices of reacting atoms it relaxed 110 poses with the bonds half made, tried to climb from 16 of them to saddles, and drove the bonds from 10 other starts, and found 11 paths, repeats included. The choices were of these sorts: SiF₃ goes to the Ge adatom and F to the Ge rest atom; SiF₃ goes to the Ge rest atom and F to the Ge adatom. 2 of the lowest paths were then tried in DFT. The record gives one that runs downhill from the gas if there is one, and otherwise the lowest, preferring those without side reactions. Each saddle has a negative curvature in DFT, and was followed down on both sides. A lower path, or another reaction altogether, may exist. Any barrier between the gas and the path's start wasn't searched for in DFT.", "zero_point_terms": "They are harmonic, from the vibrations of 16 atoms at and around the reacting bonds, with all the others held. Each is for r²SCAN+rVV10's own states, and needn't suit a method whose value is between others.", "warnings": "The optimiser's points go through the program's interface for dynamics, which can warn of a trajectory's energy whenever the search jumps to an unrelated structure. A real change of electronic state at a given structure shows against its single point, and is then listed as a doubt."}, "known_errors": ["This sort of step missed our check against measurements. Against 3 measured activation energies of hydrides' and HCl's sticking on Si(001) and Ge(001), with zero-point terms added and the lowest of our mechanisms for each, r²SCAN+rVV10 was off by 0.33 eV on average (98% of their mean size), and too low in each. On the same structures the error was 0.26 eV (77%) in HSE06-D3(BJ), 0.21 eV (62%) in rev-vdW-DF2, 0.19 eV (57%) in RPBE. An apparent activation energy of sticking is only a rough measure of the saddle's energy from the gas.", "In 94 random steps of this kind, a second search with two to four times the tries found a path more than 0.1 eV lower, or one with no barrier, in 6, where barriers averaged 1.0 eV. Six slower ones hadn't ended, and neither search can find a mechanism that wasn't among its routes.", "On our structures, mostly of non-metals, VASP's single points repeated 133 of r²SCAN+rVV10's barriers to 0.008 eV on average (1% of their mean size), and 159 reaction energies to 0.012 eV (1%). A finer k-mesh moved such values by under 0.01 eV on average (under 1%), and by 0.17 eV at most.", "Energies are electronic ones, extrapolated to no smearing, with no zero-point, thermal or entropy terms and no spin–orbit coupling. They hold for this slab and coverage, and the slab's size wasn't varied for this case."], "doubts": ["Some of these results are doubtful; see the notes after them."], "reacting_bonds": {"site_and_mechanism": "SiF₃ goes to the Ge rest atom and F to the Ge adatom", "bonds_to_form": ["Si112–Ge3", "F113–Ge110"], "bonds_to_break": ["Si112–F113"], "bonds_free_to_break_or_stay": ["Ge110–Ge4"]}, "outcome": "One saddle was found on the path.", "values": [{"quantity": "barrier", "definition": "The energy of the saddle less that of the adsorbed complex. The path itself starts 0.46 eV above the latter, and no barrier between those two was calculated.", "eV": {"r²SCAN+rVV10": 0.67, "HSE06-D3(BJ)": 0.68, "rev-vdW-DF2": 0.7, "RPBE": 0.97}, "agreement": "The slab's 3 methods with dispersion span 0.03 eV, or 4% of r²SCAN+rVV10's value.", "zero_point_term_to_add_eV": {"r²SCAN+rVV10": -0.03}}, {"quantity": "saddle's energy from the gas", "definition": "The energy of the saddle less that of the reactants apart. It's negative where the saddle lies below the gas's level.", "eV": {"r²SCAN+rVV10": 0.41, "HSE06-D3(BJ)": 0.39, "rev-vdW-DF2": 0.5, "RPBE": 1.1}, "agreement": "The slab's 3 methods with dispersion agree on the sign, and span 0.11 eV, or 27% of r²SCAN+rVV10's value. RPBE, without dispersion, has the same sign as r²SCAN+rVV10.", "zero_point_term_to_add_eV": {"r²SCAN+rVV10": -0.03}}, {"quantity": "reverse barrier", "definition": "The energy of the saddle less that of the path's end.", "eV": {"r²SCAN+rVV10": 0.46, "HSE06-D3(BJ)": 0.6, "rev-vdW-DF2": 0.38, "RPBE": 0.69}, "agreement": "The slab's 3 methods with dispersion span 0.22 eV, or 48% of r²SCAN+rVV10's value.", "zero_point_term_to_add_eV": {"r²SCAN+rVV10": -0.02}}, {"quantity": "largest rise", "definition": "Each method's own largest rise from one state to a later one, between the reactants and the products, among the states that it calculated. In r²SCAN+rVV10 it's from the adsorbed complex to the saddle.", "eV": {"r²SCAN+rVV10": 0.67, "HSE06-D3(BJ)": 0.68, "rev-vdW-DF2": 0.7, "RPBE": 1.1}, "agreement": "The slab's 3 methods with dispersion span 0.03 eV, or 4% of r²SCAN+rVV10's value.", "zero_point_term_to_add_eV": {"r²SCAN+rVV10": -0.03}}, {"quantity": "adsorption energy", "definition": "The energy of the adsorbed complex less that of the reactants apart. It's negative where the gas binds, before it reacts. Only places near the reacting sites were searched.", "eV": {"r²SCAN+rVV10": -0.25, "HSE06-D3(BJ)": -0.3, "rev-vdW-DF2": -0.2, "RPBE": 0.13}, "agreement": "The slab's 3 methods with dispersion agree on the sign, and span 0.10 eV, or 40% of r²SCAN+rVV10's value. RPBE, without dispersion, has the opposite sign to r²SCAN+rVV10.", "zero_point_term_to_add_eV": {"r²SCAN+rVV10": 0.01}}, {"quantity": "reaction energy", "definition": "The energy of the path's end less that of the reactants apart. It's negative where the step releases energy. The product is the minimum in which this path ends, and may not be the lowest.", "eV": {"r²SCAN+rVV10": -0.05, "HSE06-D3(BJ)": -0.22, "rev-vdW-DF2": 0.12, "RPBE": 0.41}, "agreement": "The slab's 3 methods with dispersion disagree on the sign, and span 0.34 eV. RPBE, without dispersion, has the opposite sign to r²SCAN+rVV10.", "zero_point_term_to_add_eV": {"r²SCAN+rVV10": -0.01}}], "rate_constants": {"about": "log₁₀ of rates in s⁻¹ over one saddle at one site, by harmonic transition-state theory. Each takes its method's energies, and r²SCAN+rVV10's quantum vibrations of the atoms that the zero-point terms cover, with those under 50 cm⁻¹ raised to that. The spread is that of the methods with dispersion. It isn't the whole error, since tunnelling, other paths, anharmonic motion and the other atoms' entropy are left out. None is given where a barrier is too low for the theory, or from a molecule that the method binds by under 3kT. They haven't been checked against measurements, and aren't rates of growth or etching.", "tables": [{"of": "From the gas over the saddle. It's for a free site and an ideal gas at 1 Torr, and holds while adsorbed molecules mostly desorb again. None is given where they would mostly fill the site.", "rates": [{"celsius": 300, "log10_per_second": {"r²SCAN+rVV10": -2.1, "HSE06-D3(BJ)": -1.8, "rev-vdW-DF2": -2.9, "RPBE": -8.1}, "spread_in_decades": 1.1}, {"celsius": 400, "log10_per_second": {"r²SCAN+rVV10": -1.4, "HSE06-D3(BJ)": -1.2, "rev-vdW-DF2": -2.1, "RPBE": -6.6}, "spread_in_decades": 0.9}, {"celsius": 500, "log10_per_second": {"r²SCAN+rVV10": -0.9, "HSE06-D3(BJ)": -0.8, "rev-vdW-DF2": -1.5, "RPBE": -5.4}, "spread_in_decades": 0.7}]}, {"of": "From the adsorbed complex over the saddle. The molecule can desorb instead, so this doesn't rank gases by how readily they react.", "rates": [{"celsius": 300, "log10_per_second": {"r²SCAN+rVV10": 5.8, "HSE06-D3(BJ)": 5.7, "rev-vdW-DF2": 5.5, "RPBE": null}, "spread_in_decades": 0.3}, {"celsius": 400, "log10_per_second": {"r²SCAN+rVV10": 6.7, "HSE06-D3(BJ)": 6.5, "rev-vdW-DF2": 6.4, "RPBE": null}, "spread_in_decades": 0.3}, {"celsius": 500, "log10_per_second": {"r²SCAN+rVV10": 7.3, "HSE06-D3(BJ)": 7.2, "rev-vdW-DF2": null, "RPBE": null}}]}, {"of": "Backwards from the path's end over the saddle.", "rates": [{"celsius": 300, "log10_per_second": {"r²SCAN+rVV10": 8.4, "HSE06-D3(BJ)": 7.1, "rev-vdW-DF2": 9.1, "RPBE": 6.3}, "spread_in_decades": 2.0}, {"celsius": 400, "log10_per_second": {"r²SCAN+rVV10": 8.9, "HSE06-D3(BJ)": 7.9, "rev-vdW-DF2": 9.5, "RPBE": 7.2}, "spread_in_decades": 1.6}, {"celsius": 500, "log10_per_second": {"r²SCAN+rVV10": 9.4, "HSE06-D3(BJ)": 8.5, "rev-vdW-DF2": 9.9, "RPBE": 7.9}, "spread_in_decades": 1.4}]}]}, "states": {"about": "All of these are r²SCAN+rVV10's, unless a key names another method. An atom's number is its place in the cell, and a bonded neighbour is any atom within about 1.3 times the sum of the covalent radii, which at a saddle can be a mere contact. Energies count from the surface before the step, with any arriving gas far away. An imaginary wavenumber is from DFT's curvature along a direction that the optimiser's model gave, so its size is a lower limit. Bader's charges are left out where their basins were doubtful, and on a slab with covalent bonds between like atoms, where their signs can mislead. Löwdin's are on another scale, and are too positive by the electrons that their orbitals miss, as their mean shows. A slab's gap and edges are those of the whole thin slab at its k-points, surface states and underside included, so they aren't the material's own. Those points omit Γ, so they can overstate even the slab's gap, and serve only to compare states. Where a molecule has no bound empty level, its LUMO is a state of its box. The dipole is the whole cell's, and is positive where its positive end is on top.", "in_order": [{"state": "the surface before the step", "is": "a minimum", "lengths_Å": {"Ge110–Ge4": 2.63}, "bonded_neighbours_Å": {"Ge3": "Ge14 2.48, Ge17 2.48, Ge15 2.48", "Ge4": "Ge16 2.49, Ge13 2.50, Ge18 2.50, Ge110 2.63", "Ge110": "Ge16 2.59, Ge2 2.62, Ge4 2.63, Ge6 2.63"}, "loewdin_charges_e": {"Ge3": -0.09, "Ge4": 0.03, "Ge110": 0.11, "mean of all atoms": 0.03}, "gap_eV": {"r²SCAN+rVV10": 0.6, "HSE06-D3(BJ)": 0.87}, "band_edges_from_the_vacuum_eV": {"r²SCAN+rVV10": {"highest_filled": -4.81, "lowest_empty": -4.21}, "HSE06-D3(BJ)": {"highest_filled": -4.88, "lowest_empty": -4.0}}, "dipole_e_Å": -0.27}, {"state": "the arriving gas", "is": "a molecule of SiF₄", "lengths_Å": {"Si112–F113": 1.56}, "bonded_neighbours_Å": {"Si112": "F116 1.56, F115 1.56, F114 1.56, F113 1.56", "F113": "Si112 1.56"}, "loewdin_charges_e": {"Si112": 2.19, "F113": -0.47, "mean of all atoms": 0.06}, "homo_lumo_gap_eV": {"r²SCAN+rVV10": 10.54, "HSE06-D3(BJ)": 11.55}}, {"state": "the adsorbed complex", "is": "a minimum off the path, the lowest that was found with the gas whole, which may lie at another site", "energy_eV": -0.25, "lengths_Å": {"Si112–F113": 1.56, "F113–Ge10": 3.39, "F113–Ge12": 3.46}, "bonded_neighbours_Å": {"Ge10": "Ge19 2.48, Ge22 2.50, Ge24 2.50, Ge111 2.63", "Ge12": "Ge23 2.50, Ge22 2.50, Ge14 2.50, Ge109 2.62", "Si112": "F115 1.56, F114 1.56, F116 1.56, F113 1.56", "F113": "Si112 1.56"}, "loewdin_charges_e": {"Ge10": 0.02, "Ge12": 0.04, "Si112": 2.16, "F113": -0.46, "mean of all atoms": 0.03}, "gap_eV": {"r²SCAN+rVV10": 0.6, "HSE06-D3(BJ)": 0.87}, "dipole_e_Å": -0.24}, {"state": "the path's start", "is": "a minimum", "energy_eV": 0.2, "lengths_Å": {"Si112–Ge3": 2.47, "F113–Ge110": 3.03, "Si112–F113": 1.67, "Ge110–Ge4": 2.66}}, {"state": "the saddle", "is": "a saddle", "energy_eV": 0.41, "lengths_Å": {"Si112–Ge3": 2.39, "F113–Ge110": 2.01, "Si112–F113": 1.96, "Ge110–Ge4": 3.24}, "angles_deg": {"F113–Si112–Ge3": 84, "Si112–F113–Ge110": 156, "Ge4–Ge110–F113": 172}, "imaginary_wavenumber_per_cm": 78, "bonded_neighbours_Å": {"Ge3": "Si112 2.39, Ge17 2.43, Ge14 2.43, Ge15 2.43", "Ge4": "Ge16 2.45, Ge13 2.50, Ge18 2.50", "Ge110": "F113 2.01, Ge6 2.58, Ge2 2.59, Ge16 2.81", "Si112": "F114 1.59, F116 1.59, F115 1.63, F113 1.96, Ge3 2.39", "F113": "Si112 1.96, Ge110 2.01"}, "loewdin_charges_e": {"Ge3": -0.07, "Ge4": -0.05, "Ge110": 0.42, "Si112": 1.75, "F113": -0.48, "mean of all atoms": 0.03}, "gap_eV": {"r²SCAN+rVV10": 0.53, "HSE06-D3(BJ)": 0.78}, "dipole_e_Å": -0.78}, {"state": "the path's end", "is": "a minimum", "energy_eV": -0.05, "lengths_Å": {"Si112–Ge3": 2.36, "F113–Ge110": 1.75, "Si112–F113": 4.74, "Ge110–Ge4": 2.64}, "bonded_neighbours_Å": {"Ge3": "Si112 2.36, Ge15 2.43, Ge14 2.43, Ge17 2.43", "Ge4": "Ge16 2.47, Ge13 2.51, Ge18 2.51, Ge110 2.64", "Ge110": "F113 1.75, Ge2 2.62, Ge6 2.62, Ge4 2.64, Ge16 2.86", "Si112": "F114 1.58, F116 1.58, F115 1.58, Ge3 2.36", "F113": "Ge110 1.75"}, "loewdin_charges_e": {"Ge3": -0.12, "Ge4": -0.01, "Ge110": 0.6, "Si112": 1.72, "F113": -0.46, "mean of all atoms": 0.03}, "gap_eV": {"r²SCAN+rVV10": 0.54, "HSE06-D3(BJ)": 0.82}, "dipole_e_Å": -0.75}]}, "structures": {"about": "Positions in Å of the reacting groups and the atoms that hold them, with the vacuum along +z. The slab is periodic in its plane, so two bonded atoms may be printed a cell apart. The minima and saddles are r²SCAN+rVV10's.", "the path's start": "Ge2 9.30 0.11 18.04; Ge3 5.76 2.02 18.41; Ge4 12.59 2.01 18.07; Ge6 9.32 3.92 18.05; Ge13 13.75 -0.13 17.51; Ge14 6.89 0.08 17.44; Ge15 3.52 2.00 17.47; Ge16 10.41 2.02 16.88; Ge17 6.90 3.95 17.47; Ge18 13.76 4.15 17.51; Ge110 10.34 2.01 19.50; Si112 6.14 1.39 20.76; F113 7.52 2.30 20.58; F114 5.69 2.14 22.09; F115 4.67 0.61 20.59; F116 6.95 0.02 20.98", "the saddle": "Ge2 9.28 0.10 18.03; Ge3 5.82 2.01 18.26; Ge4 12.64 2.00 18.23; Ge6 9.31 3.94 18.02; Ge13 13.77 -0.10 17.52; Ge14 6.91 0.02 17.37; Ge15 3.52 2.00 17.47; Ge16 10.52 2.01 17.00; Ge17 6.92 4.00 17.41; Ge18 13.77 4.11 17.52; Ge110 9.75 2.03 19.69; Si112 6.00 1.61 20.62; F113 7.86 2.17 20.36; F114 5.96 2.77 21.70; F115 4.44 1.15 20.74; F116 6.64 0.23 21.09", "the path's end": "Ge2 9.37 0.17 18.13; Ge3 5.77 2.00 18.16; Ge4 12.51 2.00 18.11; Ge6 9.37 3.84 18.13; Ge13 13.73 -0.12 17.53; Ge14 6.96 0.00 17.46; Ge15 3.45 2.01 17.43; Ge16 10.39 2.01 16.83; Ge17 6.96 4.01 17.46; Ge18 13.73 4.12 17.53; Ge110 10.40 2.01 19.69; Si112 5.72 2.00 20.52; F113 10.37 2.01 21.44; F114 6.42 3.27 21.13; F115 4.24 1.98 21.07; F116 6.44 0.73 21.12"}, "notes_on_the_results": {"doubts": ["The path's start lies 0.46 eV above the adsorbed complex. No path up to it was converged, so a higher saddle may lie there. Or a much easier way may start from that complex."]}, "run_times": ["relaxations with the learned potential PET-MAD and D3(BJ) (111 atoms): 57 s on 8 vCPUs (AMD EPYC).", "search for the step's paths with the learned potential PET-MAD and D3(BJ) (116 atoms): 2,153 s on 16 vCPUs (AMD EPYC).", "r²SCAN+rVV10 relaxation in our DFT code, with the learned potential PET-MAD choosing the steps, 4 runs (111 to 116 atoms): 133 to 1,110 s each on 16 vCPUs (AMD EPYC, Intel Xeon).", "r²SCAN+rVV10 single point in our DFT code, with a search for lower electronic states, 7 runs (111 to 116 atoms): 542 to 1,946 s each on 16 vCPUs (AMD EPYC, Intel Xeon).", "r²SCAN+rVV10 relaxation of a molecule in our DFT code, with the learned potential PET-MAD choosing the steps (5 atoms): 40 s on 8 vCPUs (Intel Xeon).", "r²SCAN+rVV10 single point of a molecule in our DFT code, with a search for lower electronic states (5 atoms): 40 s on 8 vCPUs (Intel Xeon).", "r²SCAN+rVV10 search for saddles and their ends in our DFT code, with the learned potential PET-MAD choosing the steps (116 atoms): 2,398 s on 16 vCPUs (AMD EPYC).", "rev-vdW-DF2 single point of a molecule in our DFT code, with a search for lower electronic states (5 atoms): 17 s on 8 vCPUs (Intel Xeon).", "RPBE single point of a molecule in our DFT code, with a search for lower electronic states (5 atoms): 15 s on 8 vCPUs (AMD EPYC 9755).", "HSE06-D3(BJ) single point of a molecule in our DFT code, with a search for lower electronic states (5 atoms): 32 s on 8 vCPUs (AMD EPYC 9755).", "rev-vdW-DF2 single point in our DFT code, with a search for lower electronic states (111 atoms): 1,102 s on 16 vCPUs (Intel Xeon).", "RPBE single point in our DFT code, with a search for lower electronic states (111 atoms): 336 s on 16 vCPUs (AMD EPYC).", "HSE06-D3(BJ) single point in our DFT code, with a search for lower electronic states (111 atoms): 42 s on one H100.", "rev-vdW-DF2 single points on 3 structures in our DFT code, with a search for lower electronic states (116 atoms): 1,392 s on 16 vCPUs (AMD EPYC).", "RPBE single points on 3 structures in our DFT code, with a search for lower electronic states (116 atoms): 1,583 s on 16 vCPUs (Intel Xeon).", "HSE06-D3(BJ) single points on 3 structures in our DFT code, with a search for lower electronic states (116 atoms): 152 s on one H100.", "r²SCAN+rVV10 force constants by finite differences in our DFT code, 4 runs (111 to 116 atoms): 2,425 to 9,310 s each on 16 vCPUs (AMD EPYC, Intel Xeon).", "r²SCAN+rVV10 force constants by finite differences in our DFT code (5 atoms): 202 s on 8 vCPUs (AMD EPYC 9755)."]}